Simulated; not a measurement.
{"formula": "Sr7Hf(BO3)6", "space_group": "R-3", "property": "phonon spectrum", "method": {"name": "harmonic phonons by finite displacements in r²SCAN", "program": "The DFT code for the forces and phonopy 4.13 for the interpolation, with our own scripts for the force constants and sums", "known_error": "In our tests of r²SCAN on insulators without moments, the highest optical frequency at Γ, without any longitudinal shift, was typically 1.3% from the measured one (91 crystals) and the entropy at 298 K 1.2% (62), with nine in ten within about 6 and 4%, but one soft polar mode was 30% too low."}, "notes": ["The force constants are from frozen waves at 4 distinct wavevectors, on a superlattice that is at least 15 Å across.", "The LO–TO splitting is from Born charges and ε∞ found by perturbation theory with r²SCAN.", "The optical frequencies at Γ are without the shift of the longitudinal modes.", "The sums over the modes are given whether or not the crystal survives to each temperature, and leave out anharmonicity and thermal expansion.", "An instability between the calculated wavevectors could be missed, as could a weak one to a uniform strain.", "The Debye temperature is that of a Debye spectrum with the same mean frequency, and can lie far from the usual one, which rests on the sound waves.", "The dispersion's lines are in the reciprocal axes of the conventional cell, and run from Γ up to the wave that doubles the primitive cell. A point with * is interpolated, which is least sure for the lowest branches, and can make a real mode imaginary. At ζ = 0 the longitudinal modes have their shift for that direction. Only the lowest and the highest modes are listed, and … stands for the rest.", "Wavevectors q are in the reciprocal axes of the conventional cell. After ≡ comes the shortest equivalent one.", "The values leave out spin–orbit coupling.", "The remaining notes are on the crystal's structure and ground state.", "The gap in r²SCAN is typically 20 to 30% too narrow, by our tests."], "values": {"has_imaginary_modes": false, "highest_frequency_cm-1": 1390, "optical_frequencies_at_gamma_cm-1": [56, 65, 86, 86, 99, 99, 100, 100, 101, 103, 122, 122, 122, 122, 132, 140, 143, 144, 147, 147, 152, 152, 162, 169, 169, 170, 170, 197, 197, 197, 197, 197, 201, 226, 227, 231, 231, 233, 233, 239, 247, 247, 255, 264, 264, 287, 287, 289, 289, 302, 330, 330, 332, 332, 332, 337, 372, 577, 577, 578, 578, 579, 579, 610, 623, 623, 627, 627, 633, 742, 742, 749, 760, 760, 766, 929, 939, 939, 944, 944, 971, 1155, 1161, 1161, 1191, 1191, 1272, 1334, 1334, 1344, 1353, 1353, 1364], "highest_longitudinal_frequency_at_gamma_cm-1": 1390, "frequencies_at_zone_boundary_cm-1": {"q = (1/2, 0, 1/2)": [52, 57, 62, 65, 67, 67, 80, 90, 91, 104, 105, 105, 107, 111, 118, 121, 123, 133, 133, 135, 144, 145, 150, 157, 161, 164, 165, 167, 170, 182, 187, 193, 194, 200, 205, 208, 220, 223, 223, 230, 233, 234, 238, 255, 264, 265, 268, 270, 278, 291, 292, 298, 303, 320, 329, 340, 342, 344, 351, 392, 574, 577, 577, 579, 583, 583, 614, 620, 622, 625, 627, 639, 742, 746, 750, 760, 763, 764, 934, 939, 942, 944, 944, 970, 1164, 1169, 1184, 1187, 1198, 1281, 1328, 1344, 1353, 1356, 1360, 1380], "q = (0, 0, 3/2) ≡ (0, 1, 1/2)": [53, 53, 55, 55, 77, 80, 85, 85, 91, 95, 95, 103, 103, 103, 114, 114, 128, 130, 131, 131, 140, 148, 148, 154, 162, 162, 166, 166, 172, 184, 191, 202, 202, 202, 202, 211, 219, 219, 227, 228, 228, 234, 241, 254, 254, 258, 258, 279, 285, 285, 308, 308, 308, 318, 332, 332, 338, 338, 355, 384, 579, 579, 580, 582, 582, 586, 618, 618, 620, 620, 620, 646, 743, 743, 752, 763, 763, 764, 932, 941, 941, 944, 944, 971, 1163, 1174, 1174, 1176, 1176, 1287, 1325, 1334, 1334, 1358, 1388, 1388], "q = (0, 1/2, 1) ≡ (1/2, 1/2, 0)": [53, 60, 65, 66, 67, 75, 77, 90, 90, 94, 100, 100, 107, 109, 113, 119, 126, 131, 137, 138, 141, 142, 148, 153, 156, 160, 161, 171, 179, 180, 188, 191, 199, 203, 206, 212, 220, 221, 223, 226, 226, 236, 252, 255, 264, 267, 269, 276, 281, 287, 291, 293, 299, 318, 330, 331, 341, 349, 363, 388, 574, 577, 578, 582, 583, 584, 616, 620, 620, 624, 625, 642, 742, 745, 753, 762, 764, 765, 932, 939, 942, 944, 945, 968, 1160, 1166, 1172, 1177, 1184, 1293, 1328, 1333, 1338, 1359, 1382, 1388]}, "dispersion_cm-1": {"(ζ, 0, 0)": {"ζ = 0": [0, 0, 0, 56, 65, 86, 88, 99, 99, 100, 101, 102, 103, 122, 122, 122, 129, 132, 140, "…", 1334, 1344, 1353, 1353, 1364, 1390], "ζ = 3/4*": [54, 59, 62, 65, 76, 80, 82, 84, 91, 95, 98, 100, 104, 108, 113, "…", 1334, 1337, 1361, 1381, 1387], "ζ = 3/2": [53, 60, 65, 66, 67, 75, 77, 90, 90, 94, 100, 100, 107, 109, 113, 119, "…", 1333, 1338, 1359, 1382, 1388]}, "(ζ, ζ, 0)": {"ζ = 0": [0, 0, 0, 56, 65, 86, 88, 99, 99, 100, 101, 102, 103, 122, 122, 122, 129, 132, 140, "…", 1334, 1344, 1353, 1353, 1364, 1390], "ζ = 1/3*": [45, 49, 55, 62, 75, 77, 85, 87, 94, 96, 100, 102, 108, 108, 115, "…", 1337, 1342, 1356, 1379, 1389], "ζ = 1/2": [53, 60, 65, 66, 67, 75, 77, 90, 90, 94, 100, 100, 107, 109, 113, 119, "…", 1333, 1338, 1359, 1382, 1388]}, "(0, 0, ζ)": {"ζ = 0": [0, 0, 0, 56, 65, 86, 86, 99, 99, 100, 100, 103, 109, 122, 122, 122, 122, 133, 140, 143, 147, 147, 152, 152, "…", 1273, 1334, 1334, 1344, 1353, 1353, 1368], "ζ = 3/4*": [60, 60, 65, 68, 68, 71, 80, 82, 82, 100, 100, 105, 107, 107, 124, 126, 126, 131, 136, 141, 141, 148, "…", 1298, 1332, 1333, 1333, 1366, 1377, 1377], "ζ = 3/2": [53, 53, 55, 55, 77, 80, 85, 85, 91, 95, 95, 103, 103, 103, 114, 114, 128, 130, 131, 131, 140, 148, 148, "…", 1287, 1325, 1334, 1334, 1358, 1389, 1389]}}, "density_of_states": {"bin_width_cm-1": 100, "percent_of_modes": [11, 24, 20, 8, 0, 6, 6, 6, 0, 6, 0, 5, 1, 6]}, "mean_frequency_cm-1": 461, "mean_frequency_by_element_cm-1": {"Sr": 131, "Hf": 165, "B": 898, "O": 459}, "debye_temperature_of_the_mean_frequency_K": 884, "widest_gap_cm-1": 184, "branch_groups": [{"branches": 53, "range_cm-1": [0, 308], "kinetic_energy_percent": {"O": 51, "Sr": 39}}, {"branches": 6, "range_cm-1": [315, 372], "kinetic_energy_percent": {"O": 82}}, {"branches": 1, "range_cm-1": [381, 398], "kinetic_energy_percent": {"O": 83, "B": 12}}, {"branches": 6, "range_cm-1": [573, 586], "kinetic_energy_percent": {"O": 91}}, {"branches": 6, "range_cm-1": [610, 646], "kinetic_energy_percent": {"O": 87, "B": 12}}, {"branches": 6, "range_cm-1": [742, 766], "kinetic_energy_percent": {"B": 78, "O": 22}}, {"branches": 5, "range_cm-1": [929, 945], "kinetic_energy_percent": {"O": 98}}, {"branches": 1, "range_cm-1": [968, 971], "kinetic_energy_percent": {"O": 100}}, {"branches": 6, "range_cm-1": [1155, 1299], "kinetic_energy_percent": {"B": 70, "O": 30}}, {"branches": 6, "range_cm-1": [1325, 1390], "kinetic_energy_percent": {"B": 73, "O": 26}}], "zero_point_energy_meV_per_atom": 85.7, "vibrational_free_energy_meV_per_atom": {"50 K": 85, "100 K": 83, "200 K": 73, "298 K": 55, "600 K": -32, "1000 K": -199}, "vibrational_entropy_J_per_K_mol_atoms": {"50 K": 1.8, "100 K": 6.2, "200 K": 14.2, "298 K": 20.4, "600 K": 34.1, "1000 K": 45.7}, "isochoric_heat_capacity_J_per_K_mol_atoms": {"50 K": 3.8, "100 K": 8.9, "200 K": 14.2, "298 K": 17.1, "600 K": 21.6, "1000 K": 23.5}, "isochoric_specific_heat_at_298_K_J_per_g_K": 0.479, "mean_on_site_force_constant_N_per_m": {"Sr": 112, "Hf": 427, "B": 620, "O": 302}, "rms_displacement_along_one_axis_at_298_K_Å": {"Sr": 0.096, "Hf": 0.069, "B": 0.085, "O": 0.109}, "rms_displacement_along_one_axis_at_0_K_Å": {"Sr": 0.043, "Hf": 0.029, "B": 0.054, "O": 0.063}, "rms_displacement_by_axis_at_298_K_Å": {"Sr": {"c": 0.093, "perpendicular to c": 0.098}, "Hf": {"c": 0.062, "perpendicular to c": 0.071}, "B": {"c": 0.084, "perpendicular to c": 0.086}, "O": {"c": 0.102, "perpendicular to c": 0.112}}}, "structure": {"cell": {"a": 12.497, "c": 9.413}, "sites": [["Sr", "3a", 0, 0, 0], ["Sr", "18f", 0.0406, 0.4628, 0.316], ["Hf", "3b", 0, 0, 0.5], ["B", "18f", 0.0553, 0.1988, 0.2429], ["O", "18f", 0.0067, 0.7428, 0.7992], ["O", "18f", 0.0399, 0.1561, 0.3844], ["O", "18f", 0.0475, 0.8669, 0.1581]], "relaxed_in": "r²SCAN", "starting_structure": "a calculated one from the Materials Cloud three-dimensional crystals database, as copied in the data set Massive Atomic Diversity"}, "ground_state": {"method": "r²SCAN", "program": "dft", "energy_above_hull_meV_per_atom": 0, "magnetic_order": "none"}, "notes_on_the_results": {"notes": ["The zone's boundary is listed only where a wave doubles the cell. The softest mode there has 51% of its kinetic energy on Sr, 26% on Hf and 19% on O."]}, "run_times": {"this_property": ["r²SCAN single point (32 atoms, 32 k-points): 37 s on 4 vCPUs (AMD EPYC).", "r²SCAN single point, 149 runs: from 14 s (32 atoms, 32 k-points) to 61 s (64 atoms, 16 k-points) on 16 vCPUs (AMD EPYC), summing to 65 min.", "r²SCAN DFPT permittivity and Born charges with their ground state (32 atoms, 3×3×3 k-mesh, further k-points of its own for the field's response): 23 s on 16 vCPUs (AMD EPYC).", "phonopy, phonon spectrum and thermal properties from given force constants (32 atoms): 14 s on 4 vCPUs (Intel Xeon).", "phonopy, phonon density of states from given force constants (32 atoms): 3 s on 4 vCPUs (Intel Xeon).", "phonopy, phonon dispersion from given force constants (32 atoms): 2 s on 4 vCPUs (Intel Xeon).", "Together these used 18 vCPU-hours."]}}